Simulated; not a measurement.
{"material": "Al0.67Sc0.33N with La on 8.33% of the cation sites, as a (0001) film at +1% biaxial strain", "wanted": "its permittivity, stiffness and piezoelectric constants", "series": ["Wurtzites with 4 La on cation sites, in a cell of 48 formula units, as a film at +1% strain: the host changes", "Al0.67Sc0.33N with 4 X on cation sites, in a cell of 48 formula units, as a film at +1% strain: the element X changes", "Al0.67Sc0.33N with 4 La on cation sites, in a cell of 48 formula units, as a film: the strain changes", "Al0.67Sc0.33N with n La on cation sites, in a cell of 48 formula units, as a film at +1% strain: the number n changes"], "method": "Plane-wave PAW DFT in our DFT code, at 0 K, in a neutral periodic cell of 48 formula units, Al28Sc16La4N48, with a smooth cutoff centred at 570 eV (510 in HSE06). Structures were searched with the learned potential PET-MAD, and relaxed on the forces of r²SCAN+rVV10. The cations are in one fixed quasi-random arrangement. The film is a bulk cell with no surfaces, whose plane is held at this strain from the same composition's stress-free wurtzite phase (positive is tensile). Its height is free. Values in r²SCAN, PBEsol and LDA are each relaxed again in that functional, on its own lattice. Gaps are between the last filled and the first empty level on four k-points that include Γ, after a search for lower electronic states, and HSE06's are on the r²SCAN+rVV10 structures. Optical permittivities and Born charges are by perturbation theory, on k-points that our DFT code refines. The ions' harmonic response, the stiffness and the Berry phases are by finite differences on the k-point (¼, ¼, ¼).", "definitions": "Permittivities are relative and at fixed strain, stiffnesses are at fixed field, and piezoelectric constants are the proper ones. All are those of one domain, with no part from moving walls, hopping defects or a change of phase. Axis 3 is c, from a cation to the anion that it bonds along c, and the tensors are averaged about it. d33f = e33/C33 and e31f = e31 − e33·C13/C33 are a clamped film's, kt² = e33²/(e33² + ε₀·ε33·C33), and the sound speed is the longitudinal one at open circuit. Stiffnesses are the slopes of the stress in the strained state, and C13 is that of σ3. The effective polar frequency is that at which one vibration with all the Born charges' strength would give the ions' part of the permittivity. The shifts are means along axis 3, for a field or a strain along it, and linearity is tested only there. Coordinations are Hoppe's effective ones.", "known_errors": ["Mean errors of r²SCAN+rVV10 against measurements at room temperature, with marks that were set beforehand: undoped wurtzites' stiffness, 5% on 15 values (mark 10%); undoped wurtzites' piezoelectric constants, 17% on 6 values (mark 20%); undoped wurtzites' static permittivity, 8% on 5 values (mark 15%); AlScN's stiffness, 5% on 14 values (mark 10%) and 8% on 6 changes with doping (mark 50%); AlScN's piezoelectric constants e, 10% on 11 values (mark 20%) and 22% on 2 changes with doping (mark 50%); AlScN's piezoelectric constants d, 13% on 7 values (mark 30%); d33 in wurtzite alloys other than AlScN, 57% on 4 values (mark 30%), which misses; their gain in d33, 37% on 6 changes with doping (mark 50%); AlN alloys' coupling, 36% on 7 values (mark 30%) and 65% on 2 changes with doping (mark 50%), which misses; AlN alloys' sound speed, 6% on 5 values (mark 7%) and 20% on 3 changes with doping (mark 50%); AlN alloys' static permittivity, 19% on 8 values (mark 20%); wurtzites' optical permittivity, 12% on 11 values (mark 10%) and 37% on 5 changes with doping (mark 50%), which misses.", "For AlN and its alloys alone, the sizes were off by these amounts: static permittivity −35 to +15% (9 values); constants e −13 to +24% (14 values); constants d −22 to +28% (9 values); coupling −4 to +94% (7 values); stiffness −16 to +14% (19 values); optical permittivity −6 to −3% (3 values).", "Most alloys' measured values are films' or resonators', and laboratories differ by up to about half, so that error may not all be the method's. Strained films, GaN's piezoelectric constants and hosts other than AlN, GaN and ZnO weren't checked against measurements.", "Against denser k-meshes, in three alloys, the semilocal permittivities, stiffnesses and e33 moved by 0.2% at most, and the shears' e by under 2%.", "In 8 polar cells VASP, along our DFT code's patterns of shifts, differed on average by 12.6% in the ions' part of ε33, 1.2% in e33 and 0.3% in C33.", "In 12 nitride alloys, the standard deviation between two or three quasi-random arrangements was 0 to 8% in e33, 1 to 12% in d33f and 0 to 5% in ε33."], "phases": {"wurtzite": {"static_permittivity_33": {"r²SCAN+rVV10": 15.72, "r²SCAN": 15.75, "PBEsol": 16.95, "LDA": 16.71}, "static_permittivity_11": {"r²SCAN+rVV10": 11.36, "r²SCAN": 11.4, "PBEsol": 11.98, "LDA": 11.81}, "optical_permittivity_33": {"r²SCAN+rVV10": 5.61, "r²SCAN": 5.58, "PBEsol": 6.18, "LDA": 6.14}, "optical_permittivity_11": {"r²SCAN+rVV10": 5.47, "r²SCAN": 5.44, "PBEsol": 5.98, "LDA": 5.96}, "e33_C_per_m2": {"r²SCAN+rVV10": 2.63, "r²SCAN": 2.57, "PBEsol": 2.81, "LDA": 2.92}, "e31_C_per_m2": {"r²SCAN+rVV10": -0.62, "r²SCAN": -0.59, "PBEsol": -0.65, "LDA": -0.69}, "e15_C_per_m2": {"r²SCAN+rVV10": -0.36, "r²SCAN": -0.34, "PBEsol": -0.36, "LDA": -0.39}, "d33f_pm_per_V": {"r²SCAN+rVV10": 13.33, "r²SCAN": 13.01, "PBEsol": 15.86, "LDA": 15.75}, "e31f_C_per_m2": {"r²SCAN+rVV10": -2.23, "r²SCAN": -2.12, "PBEsol": -2.56, "LDA": -2.72}, "thickness_coupling_kt2_percent": {"r²SCAN+rVV10": 20.1, "r²SCAN": 19.3, "PBEsol": 22.9, "LDA": 23.7}, "C33_GPa": {"r²SCAN+rVV10": 198, "r²SCAN": 197, "PBEsol": 177, "LDA": 185}, "C11_GPa": {"r²SCAN+rVV10": 247, "r²SCAN": 247, "PBEsol": 236, "LDA": 247}, "C12_GPa": {"r²SCAN+rVV10": 133, "r²SCAN": 129, "PBEsol": 131, "LDA": 140}, "C13_GPa": {"r²SCAN+rVV10": 121, "r²SCAN": 118, "PBEsol": 120, "LDA": 129}, "C44_GPa": {"r²SCAN+rVV10": 87, "r²SCAN": 87, "PBEsol": 83, "LDA": 85}, "sound_speed_along_c_km_per_s": {"r²SCAN+rVV10": 8.08, "r²SCAN": 8.06, "PBEsol": 7.78, "LDA": 7.89}, "gap_eV": {"r²SCAN+rVV10": 2.93, "r²SCAN": 2.96, "PBEsol": 2.48, "LDA": 2.49, "HSE06": 3.76}, "lattice_constants_A": {"r²SCAN+rVV10": [3.363, 5.039], "r²SCAN": [3.367, 5.056], "PBEsol": [3.367, 5.01], "LDA": [3.341, 4.958]}, "what_explains_them_in_r²SCAN+rVV10": {"c_over_a": 1.499, "mean_u": 0.4018, "least_and_most_buckling_of_a_column_A": [0.16, 0.65], "volume_per_cation_site_A3": 24.67, "density_g_per_cm3": 3.79, "by_element": {"Al": {"coordination": 4.0, "bond_A": 1.925, "bader_charge_e": 2.48, "born_charge_11_33_e": [2.68, 2.76], "shift_against_N_pm_per_MV_per_cm": 0.34, "shift_against_N_pm_per_percent_of_strain": 1.19}, "Sc": {"coordination": 4.1, "bond_A": 2.104, "bader_charge_e": 1.88, "born_charge_11_33_e": [3.04, 3.36], "shift_against_N_pm_per_MV_per_cm": 0.58, "shift_against_N_pm_per_percent_of_strain": 2.24}, "La": {"coordination": 4.1, "bond_A": 2.349, "bader_charge_e": 1.8, "born_charge_11_33_e": [3.82, 3.75], "shift_against_N_pm_per_MV_per_cm": 0.46, "shift_against_N_pm_per_percent_of_strain": 1.34}, "N": {"coordination": 3.6, "bond_A": 1.979, "bader_charge_e": -2.22, "born_charge_11_33_e": [-2.89, -3.04]}}, "mean_stress_in_the_plane_GPa": 2.5, "effective_polar_frequency_11_33_per_cm": [533, 427], "ions'_part_of_the_permittivity_33": {"linear": 10.12, "between fields of ±1 MV/cm": 10.1}, "with_the_ions_clamped": {"e33_C_per_m2": -0.5, "C33_GPa": 338}, "ions'_part_of_e33_C_per_m2": {"linear": 3.13, "between strains of ±0.5%": 3.14}}}}, "changes": {"from": "Al0.67Sc0.33N with La on 8.33% of the cation sites, as a (0001) film at 0% biaxial strain", "the wurtzite phase's static permittivity along c": {"r²SCAN+rVV10": 0.61, "r²SCAN": 0.61, "PBEsol": 0.74, "LDA": 0.7, "methods_agree_on_the_sign": "yes"}, "the wurtzite phase's e33, in C/m²": {"r²SCAN+rVV10": 0.23, "r²SCAN": 0.25, "PBEsol": 0.26, "LDA": 0.26, "methods_agree_on_the_sign": "yes"}, "the wurtzite phase's d33 with its plane clamped, in pm/V": {"r²SCAN+rVV10": 2.11, "r²SCAN": 2.09, "PBEsol": 2.7, "LDA": 2.64, "methods_agree_on_the_sign": "yes"}, "the wurtzite phase's thickness coupling kt², in %": {"r²SCAN+rVV10": 3.4, "r²SCAN": 3.4, "PBEsol": 4.0, "LDA": 4.0, "methods_agree_on_the_sign": "yes"}, "the wurtzite phase's C33, in GPa": {"r²SCAN+rVV10": -15, "r²SCAN": -16, "PBEsol": -16, "LDA": -18, "methods_agree_on_the_sign": "yes"}}, "r²SCAN+rVV10_structure_of_the_wurtzite_phase": {"cell_A": [[10.088, 0.0, 0.0], [0.0, 11.649, 0.0], [0.0, 0.0, 10.078]], "fractional_positions": {"Al": "0.9980 0.0084 0.0015; 0.1623 0.2365 0.0164; 0.9970 0.1520 0.2545; 0.9941 0.9992 0.5003; 0.1544 0.2414 0.4972; 0.9966 0.1458 0.7497; 0.1631 0.9293 0.2518; 0.9972 0.4983 0.5140; 0.9958 0.6735 0.7519; 0.1608 0.9226 0.7520; 0.3373 0.1685 0.2643; 0.5091 0.4063 0.2744; 0.5111 0.2421 0.5024; 0.3340 0.4924 0.0270; 0.4993 0.7642 0.0003; 0.5091 0.9251 0.2559; 0.5095 0.7591 0.5028; 0.4988 0.9159 0.7450; 0.8371 0.2355 0.0134; 0.6651 0.1609 0.2566; 0.6710 0.9969 0.5038; 0.8342 0.2303 0.4988; 0.6719 0.1519 0.7458; 0.8256 0.9288 0.2533; 0.6736 0.5070 0.4995; 0.8323 0.7561 0.5206; 0.6656 0.6860 0.7417; 0.8361 0.9251 0.7464", "Sc": "0.1665 0.3994 0.2424; 0.0006 0.4948 0.0104; 0.1691 0.7592 0.9745; 0.1674 0.7564 0.5190; 0.3244 0.0019 0.0088; 0.4923 0.2502 0.9899; 0.3342 0.9954 0.4772; 0.3314 0.1525 0.7303; 0.5005 0.4182 0.7136; 0.3427 0.6822 0.2300; 0.3346 0.5057 0.4698; 0.3513 0.6712 0.7536; 0.6645 0.0033 0.9905; 0.8307 0.4015 0.2549; 0.8292 0.7699 0.9782; 0.6632 0.6803 0.2597", "La": "0.1838 0.4048 0.7596; 0.9992 0.6875 0.2534; 0.8278 0.3957 0.7454; 0.6468 0.5106 0.9975", "N": "0.9954 0.9973 0.1932; 0.1649 0.2196 0.2041; 0.9958 0.1577 0.4403; 0.1507 0.4066 0.4617; 0.0001 0.9908 0.6884; 0.1473 0.2184 0.6805; 0.0005 0.1680 0.9451; 0.1772 0.4030 0.0081; 0.9971 0.4921 0.2125; 0.1862 0.7839 0.1784; 0.9895 0.6649 0.4879; 0.1461 0.9206 0.4378; 0.0034 0.5179 0.7063; 0.1627 0.7580 0.7298; 0.9949 0.6672 0.9486; 0.1510 0.9359 0.9373; 0.3389 0.0065 0.2279; 0.5023 0.2490 0.2090; 0.3356 0.1799 0.4551; 0.5181 0.4064 0.4656; 0.3305 0.9790 0.6883; 0.5182 0.2347 0.6909; 0.3165 0.1686 0.9412; 0.4587 0.4132 0.9232; 0.3530 0.4909 0.2218; 0.5063 0.7756 0.1862; 0.3465 0.6884 0.4438; 0.5209 0.9140 0.4425; 0.3432 0.5171 0.6684; 0.5129 0.7646 0.6871; 0.3502 0.6542 0.9730; 0.4870 0.9147 0.9338; 0.6637 0.0067 0.2007; 0.8328 0.2228 0.2018; 0.6676 0.1584 0.4453; 0.8340 0.4078 0.4760; 0.6642 0.9933 0.6974; 0.8358 0.2031 0.6814; 0.6772 0.1747 0.9348; 0.8381 0.3946 0.9887; 0.6580 0.4987 0.2353; 0.8112 0.7801 0.1839; 0.6745 0.6747 0.4648; 0.8332 0.9170 0.4485; 0.6584 0.5281 0.6954; 0.8343 0.7622 0.7104; 0.6510 0.6990 0.9287; 0.8449 0.9413 0.9318"}}, "run_times": ["one phase's search with PET-MAD, and its r²SCAN+rVV10 relaxations in our DFT code, 2 runs (96 atoms): 187 to 285 s each on 8 vCPUs (AMD EPYC).", "one phase's r²SCAN+rVV10 relaxations in our DFT code as a clamped film, with starts and steps from PET-MAD (96 atoms): 111 s on 8 vCPUs (AMD EPYC).", "r²SCAN+rVV10 relaxations and responses to fields and strains, for 1 phase, in our DFT code (96 atoms): 958 s on 16 vCPUs (AMD EPYC).", "the phases relaxed again in r²SCAN, in our DFT code, with steps from PET-MAD (96 atoms): 67 s on 8 vCPUs (AMD EPYC).", "r²SCAN relaxations and responses to fields and strains, for 1 phase, in our DFT code (96 atoms): 1,067 s on 16 vCPUs (Intel Xeon).", "the phases relaxed again in PBEsol, in our DFT code, with steps from PET-MAD (96 atoms): 178 s on 8 vCPUs (Intel Xeon).", "PBEsol relaxations and responses to fields and strains, for 1 phase, in our DFT code (96 atoms): 1,869 s on 16 vCPUs (Intel Xeon).", "the phases relaxed again in LDA, in our DFT code, with steps from PET-MAD (96 atoms): 108 s on 8 vCPUs (Intel Xeon).", "LDA relaxations and responses to fields and strains, for 1 phase, in our DFT code (96 atoms): 261 s on 16 vCPUs (AMD EPYC).", "HSE06 single points in our DFT code, with a search for lower electronic states (96 atoms): 179 s on 16 vCPUs (AMD EPYC)."]}